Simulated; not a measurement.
{"formula": "Ca2TaMoO6", "space_group": "C2/m", "property": "orbital make-up of the electronic states", "method": {"name": "r²SCAN+U (U = 2.7 eV on Mo), with Löwdin's projections of the states", "program": "our DFT code", "known_error": "In our tests on eleven compounds of Cr to Ni, VASP's U, which acts on other orbitals than our DFT code's, gave the d states 1 to 9 points more of the valence edge, in one made the lowest empty state another band's, and moved the d states' centre up by up to 0.4 eV and the anion's p down by up to 0.6 in the five where those were compared, while another choice of orbitals often changes a share by 10 to 60% of itself."}, "notes": ["Our DFT code projects the states on free atoms' orbitals, made orthogonal by Löwdin's method, and our own script averages over energy, so counts and shares are approximate.", "A shell's centre is the mean energy of the middle 80% of its filled states, over all its element's atoms, and its marks are the means around their 10% and 90% points. Its count includes its share of the bonds, so a formally empty shell has one too.", "What a shell has below the lowest energy that is counted, as in the 2s bands of N, O and F, is left out, so its count can be short.", "Energies are from the valence-band top, and states are counted down to −12 eV. A shell may have gaps between its marks, so its centre is a mean and needn't be a level. Weight in a distant band can pull a mark far out, and the centre too.", "The U lowers the filled states of the shell that it acts on and raises the empty ones, so these figures depend on its size.", "The shares of the highest filled and the lowest empty state are means over any states that are degenerate with them. Those within 0.3 eV can differ, since a flatter band nearby can outweigh that state.", "The rest of the states lies in shells that aren't named, such as most elements' outer s, or in no orbital, as between the atoms. Most metals' empty p shells aren't projected on, so their neighbours' counts and shares take in part of that weight.", "The empty d shell of Ca is projected on for the shares, and not for the counts.", "The d shell of Ca is wide enough to take in part of the neighbours' states, so its weight in the filled states can be too high.", "These states are calculated without spin–orbit coupling, which would split Ta 5d.", "The remaining notes are on the crystal's structure and ground state.", "The gap in r²SCAN+U may be too narrow, but a U on Mo or W can also open a gap in a crystal that is really a metal.", "r²SCAN+U can choose the wrong magnetic order, or give one to a crystal that really has none."], "values": {"filled_shells": {"Ta 5d": {"electrons_per_atom": 2.4, "centre_eV": -5.32, "lower_mark_eV": -6.3, "upper_mark_eV": -3.1}, "Mo 4d": {"electrons_per_atom": 4.1, "centre_eV": -3.0, "lower_mark_eV": -6.1, "upper_mark_eV": -0.3}, "O 2p": {"electrons_per_atom": 5.1, "centre_eV": -3.88, "lower_mark_eV": -6.0, "upper_mark_eV": -2.2}}, "shares_within_0.3_eV_of_the_valence_band_top_percent": {"Mo 4d": 55, "O 2p": 39, "Ca 3d": 2, "Ta 5d": 1, "the rest": 2}, "shares_within_0.3_eV_of_the_conduction_band_bottom_percent": {"Ta 5d": 51, "Mo 4d": 31, "O 2p": 9, "Ca 3d": 6, "the rest": 3}, "shares_of_the_highest_filled_state_percent": {"Mo 4d": 52, "O 2p": 44, "Ta 5d": 1, "Ca 3d": 1, "the rest": 2}, "shares_of_the_lowest_empty_state_percent": {"Ta 5d": 54, "Mo 4d": 35, "Ca 3d": 5, "O 2p": 5, "the rest": 2}}, "structure": {"cell": {"a": 9.623, "b": 5.62, "c": 5.602, "beta": 125.07}, "sites": [["Ca", "4i", 0.2506, 0, 0.7721], ["Ta", "2a", 0, 0, 0], ["Mo", "2d", 0, 0.5, 0.5], ["O", "4i", 0.2396, 0, 0.3476], ["O", "8j", 0.0605, 0.2446, 0.8203]], "relaxed_in": "r²SCAN+U (U = 2.7 eV on Mo)", "starting_structure": "a calculated one from the Alexandria database"}, "ground_state": {"method": "r²SCAN+U", "program": "our DFT code", "energy_above_hull_meV_per_atom": 0, "magnetic_order": "antiferromagnetic"}, "run_times": {"this_property": ["Our DFT code, r²SCAN+U single point with density of states, 2 runs (20 atoms, 100 k-points, 700-point k-mesh for the density of states, spin-polarised): 2.2 min each on 16 vCPUs (AMD EPYC).", "Of these, the runs added for the analysis of the shells (methods run: r²SCAN+U) used 36 vCPU-minutes.", "Of these, the runs added for the analysis of the band edges (methods run: r²SCAN+U) used 36 vCPU-minutes.", "A calculation may also rest on runs that weren't added for it."]}}